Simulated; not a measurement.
{"formula": "Rb2HfW3O12", "space_group": "R-3m", "property": "relaxed structure and formation energy", "method": {"name": "r²SCAN", "program": "dft", "known_error": "On oxides and halides in our tests, it missed measured formation enthalpies by 0.07 eV per atom and volumes by 1% on average. Its competing phases and elements may have used any of our builds. Put on one zero, their energies agreed within 0.13 meV per atom in nine of ten, but about one magnetic run in fifty ended in another state."}, "notes": ["A learned potential took the relaxation's first steps, and DFT finished it. No distortion of lower symmetry was looked for, except any that an order of spins or orbitals brings, so the crystal may be unstable against one.", "The values with spin–orbit coupling rest on a further run, with no atom moved. All the others leave it out.", "The hull is built from a list of measured and predicted phases of these elements, in the same method. Most of those were relaxed by a learned potential and then loosely by DFT, which in a few left the potential's cell as it was.", "In our tests the cohesive energies of 22 transition metals missed by 0.4 eV per atom on average, and a compound carries its elements' errors in proportion.", "A label such as O1 counts that element's sites, in the structure's order.", "The formation energy is relative to bcc Rb, hcp Hf, bcc W and O₂ molecules.", "Our list of phases has no other structure of this formula, so none was compared.", "The gap in r²SCAN is typically 20 to 30% too narrow, by our tests.", "With spin–orbit coupling a gap in r²SCAN is usually too narrow, so it needn't be nearer the real one than the gap without."], "values": {"formation_energy_eV_per_atom": -2.604, "energy_above_hull_meV_per_atom": 13, "cohesive_energy_eV_per_atom": 6.26, "band_gap_eV": 3.0, "gap_is_direct": false, "least_direct_gap_eV": 3.03, "density_g_per_cm3": 6.47, "volume_Å3_per_atom": 15.58, "magnetic_order": "none", "formation_energy_with_spin_orbit_eV_per_atom": -2.595, "band_gap_with_spin_orbit_eV": 2.79, "least_direct_gap_with_spin_orbit_eV": 2.89, "dimensions_of_bonding": 3, "is_polar": false, "nearest_neighbours_Å": {"W–O": 1.88, "Hf–O": 2.06, "Rb–O": 3.14}, "neighbours": {"Rb": "18 O at 3.14 to 3.80 Å", "Hf": "6 O at 2.06 Å [HfO₆ octahedron]", "W": "6 O (2 at 1.88 and 4 at 1.92 Å) [WO₆ octahedron]", "O1": "2 W at 1.92 Å (144° apart) and 1 Rb at 3.37 Å", "O2": "1 W at 1.88 Å, 1 Hf at 2.06 Å (W–O–Hf 139°) and 3 Rb (1 at 3.14 and 2 at 3.72 Å)"}, "shortest_distances_of_other_pairs_Å": {"W–W": 3.65, "Hf–W": 3.69}, "lowest_mixture_of_other_formulas": [{"formula": "Rb2W4O13", "space_group": "P1", "share_of_atoms": 0.528, "formation_energy_eV_per_atom": -2.375, "structure_is_by_analogy": true}, {"formula": "Rb2W2O7", "space_group": "P2_1/c", "share_of_atoms": 0.306, "formation_energy_eV_per_atom": -2.39, "structure_is_from": "the Materials Project"}, {"formula": "HfO2", "space_group": "P2_1/c", "share_of_atoms": 0.167, "formation_energy_eV_per_atom": -3.802, "structure_is_from": "the Materials Project"}], "energy_above_that_mixture_meV_per_atom": 13}, "structure": {"cell": {"a": 7.307, "c": 18.199}, "sites": [["Rb", "6c", 0, 0, 0.3686], ["Hf", "3a", 0, 0, 0], ["W", "9d", 0.5, 0, 0.5], ["O", "18h", 0.123, 0.877, 0.1841], ["O", "18h", 0.1324, 0.8676, 0.9337]], "relaxed_in": "r²SCAN", "before_relaxation": {"source": "a calculated one from the Alexandria database", "space_group": "R-3m", "cell": {"a": 7.424, "c": 18.39}, "sites": [["Rb", "6c", 0, 0, 0.3677], ["Hf", "3a", 0, 0, 0], ["W", "9d", 0.5, 0, 0.5], ["O", "18h", 0.1238, 0.8762, 0.1852], ["O", "18h", 0.1311, 0.8689, 0.9342]]}}, "notes_on_the_results": {"notes": ["Through its 6 O, Hf shares corners with 6 W. Through its 6 O, W shares corners with 2 Hf and 4 W (W–O–W 144°). That count leaves out Rb.", "The relaxed crystal is itself among the listed phases, one from Alexandria.", "No moments survive from a start with parallel spins.", "The band gap is indirect, from the zone-boundary point k = (0, 0.5, 1) to Γ. The least direct gap lies at a point near k = (0.36, 0.36, 0). Here k is in the reciprocal axes of the conventional cell."]}, "run_times": {"relaxation_and_ground_state": ["The learned potential PET-MAD, first guess at the structure, which DFT may not use (18 atoms): 19 s on 4 vCPUs (AMD EPYC).", "r²SCAN single point, 3 runs (18 atoms): from 5 s (3×3×3 k-mesh) to 29 s (50 k-points, spin-polarised) on 4 vCPUs, summing to 58 s.", "r²SCAN relaxation (18 atoms, 50 k-points, 4 steps): 16 s on 4 vCPUs (Intel Xeon 6975P-C).", "r²SCAN single point with band energies, 2 runs (18 atoms, 50 k-points): 13 s (bands at 33 k-points) and 13 s (bands at 29 k-points) on 4 vCPUs (AMD EPYC).", "r²SCAN+SOC single point with band energies, 2 runs (18 atoms, 3×3×3 k-mesh): 13 s (bands at 11 k-points) and 15 s (with a search for the band edges over many further k-points) on 16 vCPUs (Intel Xeon).", "Together these used 15 vCPU-minutes."]}}